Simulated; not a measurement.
{"formula": "Zr13Pt2", "space_group": "P-1", "property": "Bader charges", "method": {"name": "r²SCAN, with Bader's analysis of the density", "program": "our DFT code", "known_error": "In our tests on over 100 crystals, our DFT code's and VASP's mean charges of an element differed by 0.01 e in the median, and by about 0.3 e at most, in perchlorates, where our DFT code's match a calculation with all the electrons."}, "notes": ["Sites are numbered by element in the order of the structure's list, and are given only where an element's atoms differ by 0.05 e or more.", "A Bader charge is not an oxidation state: in a salt it's usually smaller, and in an alloy it also counts how the atoms share the space.", "Our own script averages the atoms' charges, and gives any maximum of the density on a bond between two like atoms of a non-metal or metalloid to those atoms.", "Electrons between the atoms, as in an electride, count as an atom's unless the density has a maximum there.", "The values leave out spin–orbit coupling."], "values": {"mean_charges_e": {"Zr": 0.37, "Pt": -2.4}, "charges_of_unlike_sites_e": {"Zr1": 0.32, "Zr2": 0.63, "Zr3": 0.55, "Zr4": -0.04, "Zr5": 0.47, "Zr6": 0.22, "Zr7": 0.41}, "mean_basin_volumes_Å3": {"Zr": 21.0, "Pt": 29.0}}, "structure": {"cell": {"a": 5.705, "b": 7.541, "c": 8.501, "alpha": 67.66, "beta": 78.91, "gamma": 82.21}, "sites": [["Zr", "1a", 0, 0, 0], ["Zr", "2i", 0.0522, 0.4266, 0.7115], ["Zr", "2i", 0.217, 0.1798, 0.2235], ["Zr", "2i", 0.2531, 0.5946, 0.9465], ["Zr", "2i", 0.2826, 0.9991, 0.6486], ["Zr", "2i", 0.4608, 0.3668, 0.4201], ["Zr", "2i", 0.486, 0.7908, 0.1402], ["Pt", "2i", 0.1405, 0.7814, 0.4294]], "relaxed_in": "r²SCAN", "starting_structure": "a calculated one from the Alexandria database"}, "ground_state": {"method": "r²SCAN", "program": "our DFT code", "energy_above_hull_meV_per_atom": 68, "magnetic_order": "none"}, "run_times": {"this_property": ["Our DFT code, r²SCAN single point with Bader charges (15 atoms, 315 k-points): 80 s on 16 vCPUs (Intel Xeon)."]}}